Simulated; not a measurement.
{"formula": "Ti4FeZn3", "space_group": "P4/mmm", "property": "electric field gradients and quadrupole couplings", "method": {"name": "r²SCAN", "program": "dft", "known_error": "In our tests on 74 crystals, none a known magnet or with a U, 83 quadrupole couplings lay typically 10% from the measured ones, but small ones can be far off, and in four salts with nearly degenerate d orbitals Fe's Mössbauer splittings were mostly 1.6 to 3 times too large."}, "notes": ["The gradients are for atoms at rest. Vzz is the tensor's principal value of largest size. A coupling is the size of eQVzz/h, for the isotope's tabulated quadrupole moment Q (Stone, IAEA, INDC(NDS)-0833, 2021). A site's number counts its element's sites in the structure's order.", "The gradients are those of the magnetic state, whose order, uneven filling of the orbitals or slight distortion can give a site a gradient or an asymmetry that the structure's symmetry forbids. Where it makes a site's atoms differ, the largest is given. An NQR line leaves out the hyperfine field of that order, which would split it.", "The remaining notes are on the crystal's structure and ground state.", "r²SCAN puts the magnetic metals Cr, Fe and Co too low in energy beside many of their compounds, so one that has been made can seem unstable, most of all where that element is among its competing phases.", "r²SCAN can give a metal moments that are too large, or that the real one lacks, and can choose the wrong order."], "caution": "Some of these results are doubtful; see the notes after them.", "values": {"sites": {"Ti1": {"Vzz_1e21_V_per_m2": 0.61, "asymmetry": 0.0, "isotope": "49Ti", "quadrupole_coupling_size_MHz": 3.66, "highest_NQR_line_MHz": 0.785}, "Ti2": {"Vzz_1e21_V_per_m2": 0.45, "asymmetry": 0.0, "isotope": "49Ti", "quadrupole_coupling_size_MHz": 2.69, "highest_NQR_line_MHz": 0.576}, "Fe": {"Vzz_1e21_V_per_m2": -0.2, "asymmetry": 0.0}, "Zn1": {"Vzz_1e21_V_per_m2": -2.21, "asymmetry": 0.0, "Vzz_axis": "along c", "isotope": "67Zn", "quadrupole_coupling_size_MHz": 6.51, "highest_NQR_line_MHz": 1.95}, "Zn2": {"Vzz_1e21_V_per_m2": -0.51, "asymmetry": 0.0, "Vzz_axis": "along c", "isotope": "67Zn", "quadrupole_coupling_size_MHz": 1.51, "highest_NQR_line_MHz": 0.453}}}, "structure": {"cell": {"a": 3.031, "c": 12.989}, "sites": [["Ti", "2g", 0, 0, 0.1099], ["Ti", "2g", 0, 0, 0.3682], ["Fe", "1c", 0.5, 0.5, 0], ["Zn", "1d", 0.5, 0.5, 0.5], ["Zn", "2h", 0.5, 0.5, 0.2383]], "relaxed_in": "r²SCAN", "starting_structure": "a calculated one from the Alexandria database"}, "ground_state": {"method": "r²SCAN", "program": "dft", "energy_above_hull_meV_per_atom": 18, "magnetic_order": "antiferromagnetic"}, "notes_on_the_results": {"notes": ["At Ti1, Ti2 and Fe, a coarser mesh of k-points may change the gradient by up to a quarter, or by 0.04 × 10²¹ V/m² where it is small."]}, "run_times": {"this_property": ["r²SCAN single point with electric field gradients, 2 runs (16 atoms, spin-polarised): 30 s (392 k-points) and 43 s (900 k-points) on 16 vCPUs (AMD EPYC)."]}}